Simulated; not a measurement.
{"formula": "IrZn3", "space_group": "P6_3/mmc", "property": "Bader charges", "method": {"name": "r²SCAN, with Bader's analysis of the density", "program": "our DFT code", "known_error": "In our tests on over 100 crystals, our DFT code's and VASP's mean charges of an element differed by 0.01 e in the median, and by about 0.3 e at most, in perchlorates, where our DFT code's match a calculation with all the electrons."}, "notes": ["A Bader charge is not an oxidation state: in a salt it's usually smaller, and in an alloy it also counts how the atoms share the space.", "Our own script averages the atoms' charges, and gives any maximum of the density on a bond between two like atoms of a non-metal or metalloid to those atoms.", "Electrons between the atoms, as in an electride, count as an atom's unless the density has a maximum there.", "The values leave out spin–orbit coupling."], "structure": {"cell": {"a": 5.37, "c": 4.361}, "sites": [["Ir", "2c", "1/3", "2/3", 0.25], ["Zn", "6h", 0.8311, 0.6622, 0.25]], "relaxed_in": "r²SCAN", "starting_structure": "a calculated one from the Open Quantum Materials Database"}, "values": {"mean_charges_e": {"Ir": -1.05, "Zn": 0.35}, "mean_basin_volumes_Å3": {"Ir": 19.7, "Zn": 11.6}}, "ground_state": {"method": "r²SCAN", "program": "our DFT code", "energy_above_hull_meV_per_atom": 42, "magnetic_order": "none"}, "notes_on_the_results": {"notes": ["The remaining notes are on the crystal's structure and ground state.", "Another structure of this formula, one from OQMD in space group Pmmn, lies 33 meV per atom below the crystal."]}, "run_times": {"this_property": ["Our DFT code, r²SCAN single point with Bader charges (8 atoms, 972 k-points): 28 s on 4 vCPUs (Intel Xeon)."]}}